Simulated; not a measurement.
{"formula": "YFe4Ni8", "space_group": "I4/mmm", "property": "plasma frequency and Fermi velocity", "method": {"name": "r²SCAN", "program": "The DFT code and BoltzTraP2 26.3.1", "known_error": "In our tests on 28 metals, its plasma frequencies missed the measured ones by 13% in the median and were mostly too high, most of all in the magnets Fe and FeSn, at 1.7 and 2.6 times the measured."}, "notes": ["BoltzTraP2 interpolated the bands from 5861 irreducible k-points. The sums over the Fermi surface are at 300 K, without spin–orbit coupling. The plasma frequency is Drude's, unscreened. All electrons are taken to have one mean free path λ, which isn't calculated. Correlations that make electrons heavier are left out.", "These are the figures of the magnetic order that is given, and can change much with that order.", "The remaining notes are on the crystal's structure and ground state.", "r²SCAN puts the magnetic metals Cr, Fe and Co too low in energy beside many of their compounds, so one that has been made can seem unstable, most of all where that element is among its competing phases.", "r²SCAN can give a metal moments that are too large, or that the real one lacks, and can choose the wrong order."], "values": {"plasma_frequency_eV": 4.38, "rms_fermi_velocity_1e5_m_per_s": 3.07, "resistivity_times_mean_free_path_1e-16_ohm_m2": 11.1, "lowest_plasma_frequency_eV": 4.18, "highest_plasma_frequency_eV": 4.76, "resistivity_times_mean_free_path_along_best_axis_1e-16_ohm_m2": 8.42, "resistivity_times_mean_free_path_along_worst_axis_1e-16_ohm_m2": 13.3, "spin_polarisation_of_current_percent": 59}, "structure": {"cell": {"a": 8.3, "c": 4.682}, "sites": [["Y", "2a", 0, 0, 0], ["Fe", "8f", 0.25, 0.25, 0.25], ["Ni", "8i", 0.3543, 0, 0], ["Ni", "8j", 0.2735, 0.5, 0]], "relaxed_in": "r²SCAN", "starting_structure": "a calculated one from the Alexandria database"}, "ground_state": {"method": "r²SCAN", "program": "dft", "energy_above_hull_meV_per_atom": 79, "magnetic_order": "ferromagnetic"}, "notes_on_the_results": {"notes": ["The plasma frequency is 4.18 eV in the ab plane and 4.76 along c, with a root mean square of 4.38.", "The resistivity times λ is 13.3 × 10⁻¹⁶ Ω m² in the ab plane and 8.42 along c, with a harmonic mean of 11.1.", "The mean plasma frequency is 3.90 eV for the majority spin and 1.98 eV for the minority spin, which add in squares. In these sums the two spins have 0.16 and 0.81 states per eV and atom, with root-mean-square velocities of 6.75 and 1.52 × 10⁵ m/s. With one relaxation time, the current's spin polarisation is 59%, in favour of the majority spin."]}, "run_times": {"this_property": ["r²SCAN single point with band energies, 44 runs (13 atoms, 648 k-points, spin-polarised): from 24 s to 53 s (both of those: bands at 308 k-points) on 16 vCPUs (AMD EPYC), summing to 27 min.", "BoltzTraP2, band interpolation and Boltzmann transport, 5 runs (13 atoms): from 16 s (16 bands, 60 irreducible k-points) to 65 s (18 bands, 2,376 irreducible k-points) on 4 vCPUs (AMD EPYC), summing to 2.3 min.", "BoltzTraP2, band interpolation and Boltzmann transport (13 atoms, 19 bands, 5,861 irreducible k-points): 2.8 min on 32 vCPUs (AMD EPYC).", "Together these used 8.9 vCPU-hours."]}}